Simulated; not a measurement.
{"step": "CHC(C)NH* → CHC(C)N* + H*", "face": "CoSi₂(110)", "about": "Part of a network of reactions for the thermal atomic layer deposition of CoSi2 on itself. The slab was cut from the crystal at rev-vdW-DF2's lattice (a = 5.349 Å), and is 7.6 Å thick, with its lowest 60% of atoms held and Co and Si outermost. In rev-vdW-DF2 its surface energy is 16% above that of the lowest face that was tried, (111), at chemical potentials midway between those of the film's equilibria with its two neighbouring solids. In rev-vdW-DF2's tests of this slab with Cl, CO and an adatom, a finer k-mesh than the energies' moved an energy of adsorption by up to 0.03 eV (1.8%), a wider cell (where the site was the same) by 0.02 eV (1.3%), and more held layers by 0.03 eV (1.8%), where the percentages are of those energies' mean size.", "method": "Plane-wave PAW DFT in our DFT code. rev-vdW-DF2 made the structures and vibrations, from starts that learned potentials proposed, and r²SCAN+rVV10, optB88-vdW and RPBE are single points on those structures. optB88-vdW is close kin to rev-vdW-DF2, so their agreement shows little, and RPBE has no dispersion, so it binds large fragments too weakly. A star marks what is adsorbed. Each fragment is alone in its cell on a clean face, where a film that grows is crowded and rough. Energies are electronic, with no zero-point energy unless they say so. The slab is Co30Si60, with its lowest 54 atoms held, in a cell of 1.21 nm² by 22.5 Å, with a dipole correction. Its k-mesh is 2×2 shifted for structures and 3×3 shifted for energies, which are extrapolated from a Gaussian smearing of 0.2 eV. Each energy had a search for lower electronic states. rev-vdW-DF2's also tested for a magnet, and the other methods have spin only where it found one. Wavenumbers are with the slab held still, so by the reduced mass the stretch of a bond to one of its atoms is too low, by up to about half where that atom is much the lighter. Reactants and products are each at their lowest found, and apart, from runs that aren't among those timed here. Atoms count as bonded within 1.22 times the sum of their covalent radii plus 0.1 Å, and hollows of different stacking aren't told apart.", "search": "The learned potential PET-MAD began 18 scans and 40 guesses with the bonds half made, and refined the lowest, which it also tried at 24 other places. Another learned potential climbed from 32 copies of the lowest tops. DFT tried 3 of the lowest paths, and a lower one may exist. Moves between sites and conformers are taken to be faster than the step. One calculator jumped between all these structures, which is the likely cause of any warning on its trajectory's energy.", "known_errors": ["Against 15 barriers of small molecules on Ru, Rh, Ir and NiAl, derived from measurements (three are those of functionals that match molecular beams, one of them RPBE), the mean absolute error was 0.41 eV (46% of the mean size) in rev-vdW-DF2, 0.50 (55%) in r²SCAN+rVV10, 0.35 (39%) in optB88-vdW and 0.16 (18%) in RPBE. On average rev-vdW-DF2 put the 7 from the gas 0.56 eV (77%) too low, the 5 splittings on the surface 0.29 eV (31%) too low and the 3 recombinations 0.28 eV (22%) too high. In rev-vdW-DF2, 29 differences between them of over 0.2 eV (0.87 on average) were 58% off, and 86% had the right sign. So rev-vdW-DF2 missed our pass mark (0.2 eV and 25%, with differences under 50% off and 85% right in sign). RPBE met it. Trends between faces are barely tested. No measured case had a halogen, a precursor or a large ligand, or was on Mo or a silicide.", "A random 162 steps were searched again on PET-MAD alone, about three times as hard and from another seed. In rev-vdW-DF2 its top was over 0.1 eV lower (about 14% of a typical barrier) in 24, and that much higher in 11. Only 10 of the lower ones were converged saddles that lead to the products, and those were at most 0.5 eV lower.", "As a test of the program alone, VASP made r²SCAN+rVV10 single points on the same structures for 1099 steps of smaller fragments without spin. Its barriers differed from our DFT code's by a mean 0.004 eV (0.6% of their mean size), and by at most 0.03."], "outcome": "The top is a saddle that was converged on DFT's forces, with a negative curvature along its mode. DFT relaxations from its two sides gave the structures before and after it. Those could stop at 0.05 eV/Å, so either may be a shelf and no true minimum.", "top_above_the_reactants_eV": {"rev-vdW-DF2": 0.99, "r²SCAN+rVV10": 1.02, "optB88-vdW": 1.03, "RPBE": 1.11, "range": "0.12 eV, 12% of their mean size (0.04 eV without RPBE)"}, "reaction_energy_eV": {"rev-vdW-DF2": 0.1, "r²SCAN+rVV10": 0.0, "optB88-vdW": 0.1, "RPBE": 0.18, "range": "0.18 eV, of values near zero (0.10 eV without RPBE)", "signs": "too near zero to tell"}, "rates": {"about": "By transition-state theory, at kT/h over the highest in free energy of the top and the two sides, with no tunnelling, diffusion or count of equivalent paths. Where two fragments meet, a constant is per site, and is to be multiplied by both coverages. The adsorbate's atoms vibrate harmonically on a rigid slab, with imaginary modes and those under 50 cm⁻¹ raised to that, which understates the entropy of what is loosely bound.", "°C": [200, 300, 400], "forward": {"rev-vdW-DF2_zero_point_change_to_the_top_eV": -0.17, "rev-vdW-DF2_prefactor_over_the_top_at_300_°C_per_s": "1.2e+13", "log10_rate_constant_per_s": {"rev-vdW-DF2": [4.3, 5.9, 7.0], "r²SCAN+rVV10": [3.9, 5.6, 6.8], "optB88-vdW": [3.9, 5.5, 6.7], "RPBE": [3.0, 4.8, 6.1], "range": [1.3, 1.1, 0.9], "range_without_RPBE": [0.4, 0.4, 0.3]}}, "backward": {"rev-vdW-DF2_zero_point_change_to_the_top_eV": -0.05, "rev-vdW-DF2_prefactor_over_the_top_at_300_°C_per_s": "1.3e+13", "log10_rate_constant_per_s": {"rev-vdW-DF2": [4.2, 5.8, 6.9], "r²SCAN+rVV10": [2.7, 4.6, 5.9], "optB88-vdW": [3.7, 5.4, 6.6], "RPBE": [3.7, 5.4, 6.6], "range": [1.5, 1.2, 1.0], "range_without_RPBE": [1.5, 1.2, 1.0]}}}, "in_rev-vdW-DF2": {"apart": {"CHC(C)NH*": "C to 2 Si; C to 1 Co and 1 Si; N to 1 Co and 1 Si", "CHC(C)N*": "C to 2 Si; C to 1 Co and 1 Si; N to 1 Co and 1 Si", "H*": "H to 1 Co and 1 Si"}, "along_the_path": {"before": {"eV_against_the_top_on_the_structures_mesh": -0.99, "parting_N5–H6_Å": 1.03, "bonded": "C to 2 Si; C to 1 Co and 1 Si; N to 1 Co and 1 Si"}, "top": {"eV_against_the_top_on_the_structures_mesh": 0.0, "parting_N5–H6_Å": 1.49, "bonded": "C to 2 Si; C to 1 Co and 1 Si; N to 1 Co and 1 Si; H to 1 Co"}, "after": {"eV_against_the_top_on_the_structures_mesh": -0.92, "parting_N5–H6_Å": 2.67, "bonded": "C to 2 Si; C to 1 Co and 1 Si; N to 1 Co and 1 Si; H to 1 Co and 1 Si"}}, "at_the_top": {"bonds_to_the_slab_Å": {"C1–Si(s)": [1.84, 1.84], "C3–Si(s)": [1.86], "C3–Co(s)": [2.04], "N5–Si(s)": [1.78], "N5–Co(s)": [1.98], "H6–Co(s)": [1.55]}, "own_bonds_Å": {"C1–C2": 1.42, "C2–C3": 1.49, "C3–H4": 1.1, "C2–N5": 1.36}, "bader_charge_e": -3.1, "bader_charges_e": {"C1": -1.45, "C2": 0.47, "C3": -0.87, "H4": 0.07, "N5": -1.4, "H6": 0.08}, "work_function_eV": {"clean": 5.09, "with_it": 4.93}, "d_band_centre_of_the_bonded_atoms_when_clean_eV": -1.17, "largest_move_of_a_slab_atom_Å": 0.37, "wavenumbers_cm-1": "1111i 296 312 356 389 409 503 563 624 650 696 859 963 1068 1227 1263 1711 2985", "structure_Å": "C1 0.00 0.00 0.71; C2 0.46 -1.30 1.06; C3 1.92 -1.58 1.19; H4 2.34 -1.52 2.21; N5 -0.39 -2.36 1.02; H6 -1.79 -2.32 1.54; Si(s) -1.68 0.00 -0.02; Si(s) 1.33 1.09 0.06; Co(s) 3.10 -0.42 0.00; Si(s) 2.59 -2.84 0.00; Co(s) -2.10 -2.24 0.02; Si(s) -0.12 -3.75 -0.05"}}, "run_times": ["a search for a fragment's poses with the learned potential PET-MAD (96 atoms): 725 s on 16 vCPUs (Intel Xeon).", "a search for a step's saddles with the learned potential PET-MAD (96 atoms): 1,157 s on 16 vCPUs (AMD EPYC).", "rev-vdW-DF2 search for a saddle and its ends in our DFT code, with the learned potential PET-MAD choosing the steps, 2 runs (96 atoms): 329 to 1,032 s each on 16 vCPUs (AMD EPYC, Intel Xeon).", "rev-vdW-DF2 relaxation of a slab in our DFT code (90 atoms): 25 s on 16 vCPUs (AMD EPYC).", "rev-vdW-DF2 single point on a slab in our DFT code, with a search for lower electronic states, 3 runs (90 to 96 atoms): 28 to 512 s each on 16 vCPUs (AMD EPYC, Intel Xeon).", "r²SCAN+rVV10 single point on a slab in our DFT code, with a search for lower electronic states, 2 runs (90 to 96 atoms): 169 to 234 s each on 16 vCPUs (AMD EPYC, Intel Xeon).", "optB88-vdW single point on a slab in our DFT code, with a search for lower electronic states, 2 runs (90 to 96 atoms): 46 to 48 s each on 16 vCPUs (AMD EPYC, Intel Xeon).", "RPBE single point on a slab in our DFT code, with a search for lower electronic states, 2 runs (90 to 96 atoms): 50 to 144 s each on 16 vCPUs (Intel Xeon).", "searches for saddles and their ends with a learned potential, and not DFT (96 atoms): 21 s on one shared H100.", "rev-vdW-DF2 force constants of an adsorbate by finite differences in our DFT code (96 atoms): 633 s on 16 vCPUs (AMD EPYC)."]}